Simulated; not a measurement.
{"formula": "Li3NbO4", "space_group": "I-43m", "property": "lattice thermal conductivity", "of": {"temperature_K": 300}, "method": {"name": "the phonons' Boltzmann equation with three-phonon, four-phonon and isotope scattering, and wave-like tunnelling between branches, on forces from r²SCAN", "program": "The DFT code, phono3py 4.13 and FourPhonon 1.3, with our own scripts for the force constants and the isotopes' scattering", "known_error": "In our test of r²SCAN near 300 K on 44 crystals that are bonded in three dimensions, it lay typically 13% above single crystals' measured values and 50% above polycrystals', and one in ten was off by a factor of 2. Our tests used an earlier version of our scripts."}, "notes": ["The conductivity is a mean over directions, for the perfect lattice as it is at 0 K, whether or not that survives to this temperature.", "The force constants were fitted to the forces in 44 randomly displaced supercells, with Born charges found by perturbation theory with r²SCAN.", "The strongest bonds set the cubic forces' share, which says little of a loosely held atom.", "The carriers' medians are weighted by the heat that each mode carries, and that of the free path needn't be the product of the other two. These medians follow whichever modes still carry the heat, so more scattering can raise them.", "Branches are counted from the lowest at each wavevector.", "The phonons' mesh has 125 wavevectors, and a listed mode's share of the heat is that of all its equivalent wavevectors together. The modes nearest Γ also stand for the longer waves that the mesh misses, so their shares, and those of the lowest frequencies, depend on the mesh.", "Tunnelling between branches is in the conductivity, and is left out of the shares of the heat and of the medians. Tunnelling isn't calculated again for any figure in grains, with one isotope or without four-phonon scattering.", "The grains' walls are taken to scatter every phonon.", "Wavevectors q are in the reciprocal axes of the conventional cell.", "The remaining notes are on the crystal's structure and ground state.", "In a wide-gap oxide of Ti, V, Nb, Ta, Mo or W, the gap in r²SCAN is typically 0 to 15% below the measured edge of absorption, by our tests."], "values": {"conductivity_W_per_m_K": null, "isotopically_pure_conductivity_W_per_m_K": null, "conductivity_in_100_nm_grains_W_per_m_K": 2.9, "lattice_thermal_diffusivity_mm2_per_s": null, "isochoric_heat_capacity_MJ_per_m3_K": 3.37, "heat_carriers": null, "frequency_below_which_heat_is_carried_cm-1": {"50%": 71, "90%": 131}, "percent_of_heat_by_frequency_cm-1": {"0 to 50": 4, "50 to 75": 46, "75 to 100": 31, "100 to 125": 9, "125 to 150": 3, "150 to 175": 0, "175 to 200": 1, "200 to 225": 1, "225 to 250": 1, "over 250": 5}, "percent_of_heat_by_branch": {"1": 17, "2": 50, "3": 18, "4": 1, "5": 3, "6": 1, "7 to 96": 10}, "modes_that_carry_the_most_heat": [{"branch": 2, "at": "q = (1/5, 1/5, 0)", "equivalent_wavevectors": 12, "frequency_cm-1": 52, "speed_km_per_s": 4.4, "lifetime_ps": null, "percent_of_heat": null}, {"branch": 3, "at": "q = (1/5, 1/5, 0)", "equivalent_wavevectors": 12, "frequency_cm-1": 77, "speed_km_per_s": 6.3, "lifetime_ps": null, "percent_of_heat": null}, {"branch": 2, "at": "q = (2/5, 1/5, 1/5)", "equivalent_wavevectors": 24, "frequency_cm-1": 77, "speed_km_per_s": 3.5, "lifetime_ps": null, "percent_of_heat": null}, {"branch": 1, "at": "q = (2/5, 0, 0)", "equivalent_wavevectors": 6, "frequency_cm-1": 71, "speed_km_per_s": 4.0, "lifetime_ps": null, "percent_of_heat": null}, {"branch": 2, "at": "q = (2/5, 0, 0)", "equivalent_wavevectors": 6, "frequency_cm-1": 71, "speed_km_per_s": 4.0, "lifetime_ps": null, "percent_of_heat": null}, {"branch": 1, "at": "q = (1/5, 1/5, 0)", "equivalent_wavevectors": 12, "frequency_cm-1": 34, "speed_km_per_s": 3.0, "lifetime_ps": null, "percent_of_heat": null}, {"branch": 1, "at": "q = (2/5, 1/5, 1/5)", "equivalent_wavevectors": 24, "frequency_cm-1": 67, "speed_km_per_s": 3.4, "lifetime_ps": null, "percent_of_heat": null}, {"branch": 1, "at": "q = (3/5, 1/5, 0)", "equivalent_wavevectors": 24, "frequency_cm-1": 93, "speed_km_per_s": 3.7, "lifetime_ps": null, "percent_of_heat": null}], "heat_capacity_weighted_anharmonic_linewidth_percent_of_frequency": 3.8, "cubic_forces_at_classical_thermal_displacements_percent_of_harmonic": 16, "four_phonon_percent_of_heat_carrying_phonons_scattering": null, "tunnelling_percent_of_conductivity": null}, "structure": {"cell": {"a": 8.397}, "sites": [["Li", "24g", 0.121, 0.121, 0.3938], ["Nb", "8c", 0.3594, 0.3594, 0.3594], ["O", "8c", 0.1134, 0.1134, 0.1134], ["O", "24g", 0.1229, 0.1229, 0.6373]], "relaxed_in": "r²SCAN", "starting_structure": "a measured one from the Crystallography Open Database"}, "ground_state": {"method": "r²SCAN", "program": "dft", "energy_above_hull_meV_per_atom": 0, "magnetic_order": "none"}, "notes_on_the_results": {"notes": ["The isotopes' scattering is by Tamura's formula, with each atom's density of modes from our own sum over 10,416 wavevectors, in place of phono3py's widths. The Boltzmann equation's time includes two further solutions that were made as checks.", "The bulk crystal's conductivity isn't settled, since in the relaxation-time approximation it changes by 18% between a coarser mesh of phonons and this one. That goes for the figures that rest on it too, and the value in grains and the shares of the heat are only rough.", "In a piezoelectric crystal single modes' lifetimes are sensitive to the dynamical quadrupoles, which are left out. So the listed modes have no lifetimes or shares of the heat, and only the speed is given for the carriers.", "The conductivity would be 5% higher without four-phonon scattering, and unchanged in the relaxation-time approximation.", "Our own correction for the longest sound waves, which phono3py's mesh samples poorly, gives 21% of the conductivity.", "A separate calculation of its harmonic spectrum, by frozen waves, found no imaginary mode at its own wavevectors."]}, "run_times": {"this_property": ["Drawing of randomly displaced supercells: 3 s on 4 vCPUs (Intel Xeon).", "r²SCAN single point, 44 runs: from 7 s (96 atoms, 4 k-points) to 60 s (160 atoms, 2×2×2 k-mesh) on 16 vCPUs, summing to 13 min.", "r²SCAN single point, 4 runs: from 48 s (96 atoms, 2 k-points) to 59 s (128 atoms, 1 k-point) on 4 vCPUs (Intel Xeon), summing to 3.5 min.", "r²SCAN DFPT permittivity and Born charges with their ground state (32 atoms, 32 k-points): 29 s on 16 vCPUs (AMD EPYC).", "phono3py and FourPhonon, phonon Boltzmann transport with three-phonon scattering and randomly sampled four-phonon processes, after a fit of force constants to given forces (32 atoms, 125 three-phonon q-points): 3.0 min on 16 vCPUs (AMD EPYC).", "Together these used 4.6 vCPU-hours."]}}